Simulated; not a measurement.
{"formula": "Ti2Al3", "space_group": "P4/m", "property": "relaxed structure and formation energy", "method": {"name": "r²SCAN", "program": "dft", "known_error": "On alloys and other crystals with few anions or none in our tests, it missed measured formation enthalpies by 0.05 eV per atom and volumes by 1.5% on average. Its competing phases and elements may have used one too. Put on one zero, their energies agreed within 0.13 meV per atom in nine of ten, but about one magnetic run in fifty ended in another state."}, "notes": ["A learned potential took the relaxation's first steps, and DFT finished it. No distortion of lower symmetry was looked for, except any that an order of spins or orbitals brings, so the crystal may be unstable against one.", "The hull is built from a list of measured and predicted phases of these elements, in the same method. Most of those were relaxed by a learned potential and then loosely by DFT, which in a few left the potential's cell as it was.", "In our tests the cohesive energies of 22 transition metals missed by 0.4 eV per atom on average, and a compound carries its elements' errors in proportion.", "The states at the Fermi level are averaged over about 0.1 eV.", "A label such as Al1 counts that element's sites, in the structure's order.", "The formation energy is relative to ω-Ti (lower in r²SCAN than its usual form) and fcc Al."], "values": {"formation_energy_eV_per_atom": -0.459, "energy_above_hull_meV_per_atom": 1, "cohesive_energy_eV_per_atom": 4.49, "band_gap_eV": 0.0, "states_at_fermi_level_per_eV_per_atom": 0.59, "unenhanced_sommerfeld_coefficient_mJ_per_K2_per_mol_of_atoms": 1.4, "density_g_per_cm3": 3.69, "volume_Å3_per_atom": 15.89, "magnetic_order": "none", "dimensions_of_bonding": 3, "is_polar": false, "nearest_neighbours_Å": {"Ti–Al": 2.69, "Al–Al": 2.71}, "neighbours": {"Ti": "9 Al at 2.69 to 2.87 Å and 3 Ti (2 at 2.90 and 1 at 2.91 Å) [cuboctahedron]", "Al1": "4 Ti at 2.69 Å and 8 Al at 2.87 Å [cuboctahedron]", "Al2": "4 Al at 2.78 Å and 8 Ti at 2.87 Å [cuboctahedron]", "Al3": "6 Al at 2.71 to 2.90 Å and 6 Ti (2 at 2.76, 2 at 2.79 and 2 at 2.87 Å) [cuboctahedron]"}, "lowest_mixture_of_other_formulas": [{"formula": "TiAl2", "space_group": "I4_1/amd", "share_of_atoms": 0.6, "formation_energy_eV_per_atom": -0.471, "structure_is_from": "the Materials Project"}, {"formula": "TiAl", "space_group": "P4/mmm", "share_of_atoms": 0.4, "formation_energy_eV_per_atom": -0.444, "structure_is_from": "the Materials Project"}], "energy_above_that_mixture_meV_per_atom": 1}, "structure": {"cell": {"a": 6.291, "c": 4.016}, "sites": [["Ti", "4j", 0.1975, 0.3798, 0], ["Al", "1a", 0, 0, 0], ["Al", "1d", 0.5, 0.5, 0.5], ["Al", "4k", 0.1014, 0.6903, 0.5]], "relaxed_in": "r²SCAN", "before_relaxation": {"source": "a calculated one, made by putting other elements into a structure from the Materials Project or the Crystallography Open Database and relaxing it with the learned potential PET-OMat", "space_group": "P4/m", "cell": {"a": 6.319, "c": 4.021}, "sites": [["Ti", "4j", 0.1969, 0.3797, 0], ["Al", "1a", 0, 0, 0], ["Al", "1d", 0.5, 0.5, 0.5], ["Al", "4k", 0.1016, 0.6905, 0.5]]}}, "notes_on_the_results": {"notes": ["Learned potentials relaxed some other structures of this formula and put them higher, and DFT didn't calculate them, so one may still be lower. The nearest is in space group Fdd2, and is estimated to lie about 45 meV per atom higher.", "The relaxed crystal is itself among the listed phases, one built by analogy with a form of Ti₂Ga₃.", "No lower state came from starting with parallel or opposed spins."]}, "run_times": {"relaxation_and_ground_state": ["The learned potential PET-MAD, first guess at the structure, which DFT may not use (10 atoms): 12 s on 4 vCPUs (Intel Xeon).", "r²SCAN single point, 6 runs (10 atoms): from 7 s (54 k-points, spin-polarised) to 14 s (576 k-points) on 4 vCPUs (AMD EPYC), summing to 62 s.", "r²SCAN single point, 5 runs (spin-polarised, light settings): from 6 s (20 atoms, 96 k-points) to 11 s (10 atoms, 192 k-points) on 16 vCPUs (AMD EPYC), summing to 37 s.", "r²SCAN relaxation (10 atoms, 250 k-points, 5 steps): 8 s on 16 vCPUs (AMD EPYC).", "r²SCAN single point with band energies (10 atoms, 300 k-points, bands at 188 k-points): 5 s on 16 vCPUs (AMD EPYC).", "Together these used 18 vCPU-minutes."]}}